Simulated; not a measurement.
{"formula": "SrAg(SO4)2", "space_group": "P-1", "property": "band gap and magnetic moments under pressure", "method": {"name": "r²SCAN, from cells of slightly less and more volume with the shape and atoms relaxed, at 0 K", "program": "dft", "known_error": "In our tests of r²SCAN on nine mostly stiff crystals without moments, the gap's dE/d ln V was on average 1.0 eV from the measured one and its dE/dP 7 meV per GPa, though a soft crystal's error per GPa can be many times that, and those tests say nothing of a magnet's slopes."}, "notes": ["The remaining notes are on the crystal's structure and ground state.", "r²SCAN can choose the wrong magnetic order, or give one to a crystal that really has none."], "caution": "Some of these results are doubtful; see the notes after them.", "values": {"gap_slope_with_pressure_meV_per_GPa": -7.2, "gap_slope_with_log_volume_eV": 0.38, "least_direct_gap_slope_with_log_volume_eV": 0.17, "log_moment_slope_with_log_volume": -0.02, "hydrostatic_bulk_modulus_GPa": 52.5}, "structure": {"cell": {"a": 4.86, "b": 4.902, "c": 7.67, "alpha": 86.89, "beta": 72.55, "gamma": 61.07}, "sites": [["Ag", "1a", 0, 0, 0], ["Sr", "1g", 0, 0.5, 0.5], ["S", "2i", 0.4685, 0.7745, 0.2574], ["O", "2i", 0.1925, 0.262, 0.8062], ["O", "2i", 0.2379, 0.0548, 0.1863], ["O", "2i", 0.3502, 0.833, 0.4609], ["O", "2i", 0.4726, 0.4914, 0.2024]], "relaxed_in": "r²SCAN", "starting_structure": "a calculated one from the Alexandria database"}, "ground_state": {"method": "r²SCAN", "program": "dft", "energy_above_hull_meV_per_atom": 36, "band_gap_eV": 0.8, "magnetic_order": "antiferromagnetic"}, "notes_on_the_results": {"notes": ["With 2% less and more volume (steps of 0.02 in ln V), and the shape and atoms relaxed, in the same magnetic order, the pressure changes by +1.13 and −0.97 GPa, which is a bulk modulus of 52.5 GPa. Each 1% of volume changes a by 0.15%, b by 0.22% and c by 0.51%, and the angles too.", "The r²SCAN gap changes by −11 meV when squeezed and by +4 meV when stretched, so dE/d ln V is 0.38 eV and dE/dP is −7.2 meV per GPa. The two sides differ, so that slope is rough.", "The least direct gap changes by −6 meV when squeezed and by 0 meV when stretched, so its dE/d ln V is 0.17 eV and its dE/dP is −3.2 meV per GPa. The two sides differ, so that slope is rough.", "The integral of the spin density's size, which is 0.08 μB per atom, changes by +0.01% when squeezed and by −0.06% when stretched, so d ln m/d ln V is −0.02.", "A slope of under 1 eV in the volume is within the method's error, so even its sign is unsure.", "The remaining notes are on the crystal's structure and ground state.", "The crystal's relaxation began in space group R-3 with 12 atoms in the primitive cell, and didn't keep that symmetry.", "Without a U, the gap in r²SCAN of a compound with moments on an open d shell can be several times too narrow."]}, "run_times": {"this_property": ["r²SCAN relaxation in a fixed cell, 11 runs (24 atoms, 144 k-points, spin-polarised): from 31 s (2 steps) to 75 s (7 steps) on 16 vCPUs (AMD EPYC), summing to 9.8 min.", "r²SCAN single point with band energies, 3 runs (24 atoms, 144 k-points, spin-polarised): from 34 s (bands at 85 k-points) to 42 s (bands at 84 k-points) on 16 vCPUs (AMD EPYC), summing to 2.0 min.", "Together these used 3.1 vCPU-hours."]}}